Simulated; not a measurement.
{"formula": "Zr10MoBi5", "space_group": "I422", "property": "Bader charges", "method": {"name": "r²SCAN, with Bader's analysis of the density", "program": "our DFT code", "known_error": "In our tests on over 100 crystals, our DFT code's and VASP's mean charges of an element differed by 0.01 e in the median, and by about 0.3 e at most, in perchlorates, where our DFT code's match a calculation with all the electrons."}, "notes": ["Sites are numbered by element in the order of the structure's list, and are given only where an element's atoms differ by 0.05 e or more.", "A Bader charge is not an oxidation state: in a salt it's usually smaller, and in an alloy it also counts how the atoms share the space.", "Our own script averages the atoms' charges, and gives any maximum of the density on a bond between two like atoms of a non-metal or metalloid to those atoms.", "Electrons between the atoms, as in an electride, count as an atom's unless the density has a maximum there.", "The values leave out spin–orbit coupling."], "structure": {"cell": {"a": 11.382, "c": 5.703}, "sites": [["Zr", "4c", 0, 0.5, 0], ["Zr", "16k", 0.0758, 0.2155, 0.7616], ["Mo", "2a", 0, 0, 0], ["Bi", "2b", 0, 0, 0.5], ["Bi", "8j", 0.3361, 0.8361, 0.25]], "relaxed_in": "r²SCAN", "starting_structure": "a calculated one, made by putting other elements into a structure from the Materials Project or the Crystallography Open Database and relaxing it with the learned potential PET-OMat"}, "values": {"mean_charges_e": {"Zr": 0.93, "Mo": -1.57, "Bi": -1.55}, "charges_of_unlike_sites_e": {"Zr1": 0.74, "Zr2": 0.98}, "mean_basin_volumes_Å3": {"Zr": 18.6, "Mo": 25.5, "Bi": 31.5}}, "ground_state": {"method": "r²SCAN", "program": "our DFT code", "energy_above_hull_meV_per_atom": 18, "magnetic_order": "none"}, "run_times": {"this_property": ["Our DFT code, r²SCAN single point with Bader charges (16 atoms, 320 k-points): 29 s on 16 vCPUs (AMD EPYC)."]}}